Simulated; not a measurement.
{"formula": "Mg6CrVO8", "space_group": "P4/mmm", "property": "magnetic ground state among collinear orders", "method": {"name": "r²SCAN+U (U = 1 eV on Cr and 1 eV on V)", "program": "dft", "known_error": "On oxides and halides with a U in our tests, it told rightly whether a magnet has a net moment or is an antiferromagnet in 158 of 184, missed measured ordered moments by 0.3 μB on average, and gave an order to 10 of 11 that really have none. Its competing phases and elements may have used any of our builds. Put on one zero, their energies agreed within 0.13 meV per atom in nine of ten, but about one magnetic run in fifty ended in another state."}, "notes": ["The moments are spins alone, and a site's is that within a sphere whose radius is about 0.4 of its atom's shortest bond.", "The polarisation is averaged over about 0.1 eV."], "caution": "Some of these results are doubtful; see the notes after them.", "values": {"magnetic_order": "ferrimagnetic", "kind_of_order_is_decided_in_this_method": false, "net_moment_μB_per_formula_unit": 1.0, "magnetisation_T": 0.076, "site_moments_μB": {"Cr": 3.22, "V": -2.19}, "spin_polarisation_at_fermi_level_percent": 100, "whole_band_gap_of_the_insulating_spin_eV": 1.81, "list_of_orders": [{"order": "spins opposed in all of the Cr–V pairs at 3.03 Å, none of the Cr–Cr pairs at 4.28 Å, none of the V–V pairs at 4.28 Å and all of the Cr–Cr pairs at 8.42 Å", "energy_meV_per_magnetic_atom": -146}, {"order": "the ground state's order (spins opposed in all of the Cr–V pairs at 3.03 Å, none of the Cr–Cr pairs at 4.28 Å, none of the V–V pairs at 4.28 Å and none of the Cr–Cr pairs at 8.42 Å)", "energy_meV_per_magnetic_atom": -146}, {"order": "parallel spins", "energy_meV_per_magnetic_atom": 0}, {"order": "spins opposed in half of the Cr–V pairs at 3.03 Å, all of the Cr–Cr pairs at 4.28 Å, all of the V–V pairs at 4.28 Å and all of the Cr–Cr pairs at 8.42 Å", "energy_meV_per_magnetic_atom": 28}]}, "structure": {"cell": {"a": 4.254, "c": 8.456}, "sites": [["Mg", "1a", 0, 0, 0], ["Mg", "1c", 0.5, 0.5, 0], ["Mg", "4i", 0, 0.5, 0.2488], ["Cr", "1b", 0, 0, 0.5], ["V", "1d", 0.5, 0.5, 0.5], ["O", "2e", 0, 0.5, 0.5], ["O", "2f", 0, 0.5, 0], ["O", "2g", 0, 0, 0.2459], ["O", "2h", 0.5, 0.5, 0.2454]], "relaxed_in": "r²SCAN+U (U = 1 eV on Cr and 1 eV on V)", "starting_structure": "a calculated one from the Materials Project"}, "ground_state": {"method": "r²SCAN+U", "program": "dft", "energy_above_hull_meV_per_atom": 79}, "notes_on_the_results": {"notes": ["By their coarse meshes of k-points, the list's energies can be several meV off.", "The lowest calculated mixture of competing phases rests on the fitted energy of Cr, with which that metal's compounds are usually off by 0.1 eV for each of its atoms, and seldom by over 0.3. Alloys and other metal-rich compounds of Cr are left out in r²SCAN+U, and one of them might lower the mixture.", "The magnetic order is undecided, since the lowest states are too close to rank with confidence. One of them has opposed spins and no net moment, and the values are for another. Spins are opposed in all of the Cr–V pairs at 3.01 Å and in none of the Cr–Cr pairs at 4.25 Å. The pairs that O bridges at over 140° are Cr–O–Cr at 4.25 Å (180°), all parallel; and V–O–V at 4.25 Å (180°), all parallel.", "This is the lowest state found from nine collinear starts. The list's distances and energies, per Cr or V atom, are from rougher runs with fewer k-points, on the structure relaxed from parallel spins. With the two compared states relaxed and with the full k-points, this state lies 148 meV per Cr or V atom below parallel spins. The order that is lowest in the list has no final run to set against this one, so the pattern of the opposed spins is in doubt. The list leaves out further states, from 0.0 up.", "The Cr ions lie on a symmetry axis and, by a rough count from the net moment, may have their d level partly filled, and no run started from a Jahn–Teller distortion that alternates from ion to ion. So r²SCAN+U could have missed a gap that needs such a distortion, or an order of the orbitals or charges.", "The electrons with a U may settle in several states, and this is the lowest that a search found in this cell.", "It is a half-metal, with its gap in the minority spin.", "The crystal comes out as a metal with its U, which suits insulators: a U favours moments, and an order of charges or orbitals that would open a gap can be missed."]}}